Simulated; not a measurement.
{"formula": "Sr3CaV4O12", "space_group": "P2/m", "property": "orbital make-up of the electronic states", "method": {"name": "r²SCAN+U (U = 1 eV on V), with Löwdin's projections of the states", "program": "our DFT code", "known_error": "In our tests on eleven compounds of Cr to Ni, VASP's U, which acts on other orbitals than our DFT code's, gave the d states 1 to 9 points more of the valence edge, in one made the lowest empty state another band's, and moved the d states' centre up by up to 0.4 eV and the anion's p down by up to 0.6 in the five where those were compared, while another choice of orbitals often changes a share by 10 to 60% of itself."}, "notes": ["Our DFT code projects the states on free atoms' orbitals, made orthogonal by Löwdin's method, and our own script averages over energy, so counts and shares are approximate.", "A shell's centre is the mean energy of the middle 80% of its filled states, over all its element's atoms, and its marks are the means around their 10% and 90% points. Its count includes its share of the bonds, so a formally empty shell has one too.", "What a shell has below the lowest energy that is counted, as in the 2s bands of N, O and F, is left out, so its count can be short.", "Energies are from the valence-band top, and states are counted down to −12 eV. A shell may have gaps between its marks, so its centre is a mean and needn't be a level. Weight in a distant band can pull a mark far out, and the centre too.", "The U lowers the filled states of the shell that it acts on and raises the empty ones, so these figures depend on its size.", "The shares of the highest filled and the lowest empty state are means over any states that are degenerate with them. Those within 0.3 eV can differ, since a flatter band nearby can outweigh that state.", "The rest of the states lies in shells that aren't named, such as most elements' outer s, or in no orbital, as between the atoms. Most metals' empty p shells aren't projected on, so their neighbours' counts and shares take in part of that weight.", "The empty d shells of Sr and Ca are projected on for the shares, and not for the counts.", "The d shells of Sr and Ca are wide enough to take in part of the neighbours' states, so their weight in the filled states can be too high.", "The remaining notes are on the crystal's structure and ground state.", "r²SCAN+U can choose the wrong magnetic order, or give one to a crystal that really has none.", "A U can give moments to a compound with one d electron that really has none, as it does the metal SrVO₃, and VO₂, whose ions really pair."], "caution": "The crystal's structure or ground state is in some doubt; see the notes after the results.", "values": {"filled_shells": {"V 3d": {"electrons_per_atom": 3.0, "centre_eV": -3.78, "lower_mark_eV": -5.9, "upper_mark_eV": -0.1}, "O 2p": {"electrons_per_atom": 5.1, "centre_eV": -3.66, "lower_mark_eV": -5.7, "upper_mark_eV": -1.8}}, "shares_within_0.3_eV_of_the_valence_band_top_percent": {"V 3d": 67, "O 2p": 30, "Sr 4d": 2, "Ca 3d": 1, "the rest": 2}, "shares_within_0.3_eV_of_the_conduction_band_bottom_percent": {"V 3d": 85, "O 2p": 13, "Sr 4d": 1}, "shares_of_the_highest_filled_state_percent": {"V 3d": 64, "O 2p": 33, "Sr 4d": 1, "the rest": 1}, "shares_of_the_lowest_empty_state_percent": {"V 3d": 88, "O 2p": 10, "Sr 4d": 1}}, "structure": {"cell": {"a": 5.358, "b": 3.936, "c": 10.757, "beta": 90.27}, "sites": [["Sr", "1a", 0, 0, 0], ["Sr", "2m", 0.4981, 0, 0.7497], ["Ca", "1c", 0, 0, 0.5], ["V", "1e", 0.5, 0.5, 0], ["V", "1h", 0.5, 0.5, 0.5], ["V", "2n", -0.0022, 0.5, 0.7462], ["O", "1d", 0.5, 0, 0], ["O", "1g", 0.5, 0, 0.5], ["O", "2m", -0.0006, 0, 0.7431], ["O", "2n", 0.2544, 0.5, 0.8605], ["O", "2n", 0.2718, 0.5, 0.359], ["O", "2n", 0.2254, 0.5, 0.6041], ["O", "2n", 0.2437, 0.5, 0.1125]], "relaxed_in": "r²SCAN+U (U = 1 eV on V)", "starting_structure": "a calculated one from the Materials Project"}, "ground_state": {"method": "r²SCAN+U", "program": "our DFT code", "energy_above_hull_meV_per_atom": 32, "magnetic_order": "antiferromagnetic"}, "notes_on_the_results": {"notes": ["The remaining notes are on the crystal's structure and ground state.", "The electrons with a U may settle in several states, and this is the lowest that a search found in this cell."]}, "run_times": {"this_property": ["Our DFT code, r²SCAN+U single point with density of states, 2 runs (40 atoms, 72 k-points, 462-point k-mesh for the density of states, spin-polarised): 2.3 to 3.1 min each on 16 vCPUs (AMD EPYC).", "Of these, the runs added for the analysis of the shells (methods run: r²SCAN+U) used 50 vCPU-minutes.", "Of these, the runs added for the analysis of the band edges (methods run: r²SCAN+U) used 36 vCPU-minutes.", "A calculation may also rest on runs that weren't added for it."]}}